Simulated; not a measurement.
{"formula": "Ti8VGa2", "space_group": "Immm", "property": "electric field gradients and quadrupole couplings", "method": {"name": "r²SCAN", "program": "dft", "known_error": "In our tests on 74 crystals, none a known magnet or with a U, 83 quadrupole couplings lay typically 10% from the measured ones, but small ones can be far off, and in four salts with nearly degenerate d orbitals Fe's Mössbauer splittings were mostly 1.6 to 3 times too large."}, "notes": ["The gradients are for atoms at rest. Vzz is the tensor's principal value of largest size. A coupling is the size of eQVzz/h, for the isotope's tabulated quadrupole moment Q (Stone, IAEA, INDC(NDS)-0833, 2021). A site's number counts its element's sites in the structure's order.", "The gradients are those of the magnetic state, whose order, uneven filling of the orbitals or slight distortion can give a site a gradient or an asymmetry that the structure's symmetry forbids. Where it makes a site's atoms differ, the largest is given. An NQR line leaves out the hyperfine field of that order, which would split it.", "The remaining notes are on the crystal's structure and ground state.", "r²SCAN can give a metal moments that are too large, or that the real one lacks, and can choose the wrong order."], "caution": "Some of these results are doubtful; see the notes after them.", "structure": {"cell": {"a": 4.617, "b": 6.168, "c": 12.779}, "sites": [["Ti", "4g", 0, 0.2707, 0], ["Ti", "4i", 0, 0, 0.1697], ["Ti", "8l", 0, 0.2179, 0.3657], ["V", "2b", 0, 0.5, 0.5], ["Ga", "4j", 0.5, 0, 0.3091]], "relaxed_in": "r²SCAN", "starting_structure": "a calculated one from the Alexandria database"}, "values": {"sites": {"Ti1": {"Vzz_1e21_V_per_m2": 2.6, "asymmetry": 0.78, "isotope": "49Ti", "quadrupole_coupling_size_MHz": 15.5, "highest_NQR_line_MHz": 3.11}, "Ti2": {"Vzz_1e21_V_per_m2": 2.9, "asymmetry": 0.01, "isotope": "49Ti", "quadrupole_coupling_size_MHz": 17.3, "highest_NQR_line_MHz": 3.71}, "Ti3": {"Vzz_1e21_V_per_m2": 3.65, "asymmetry": 0.62, "isotope": "49Ti", "quadrupole_coupling_size_MHz": 21.8, "highest_NQR_line_MHz": 4.48}, "V": {"Vzz_1e21_V_per_m2": -7.58, "asymmetry": 0.37, "isotope": "51V", "quadrupole_coupling_size_MHz": 9.53, "highest_NQR_line_MHz": 2.01}, "Ga": {"Vzz_1e21_V_per_m2": 2.48, "asymmetry": 0.79, "Vzz_axis": "along b (towards a neighbouring Ti)", "isotope": "69Ga", "quadrupole_coupling_size_MHz": 10.3, "highest_NQR_line_MHz": 5.64}}}, "ground_state": {"method": "r²SCAN", "program": "dft", "energy_above_hull_meV_per_atom": 74, "magnetic_order": "antiferromagnetic", "kind_of_order_is_decided_in_this_method": false}, "notes_on_the_results": {"notes": ["By Löwdin's projections, Ga's p orbital along the axis of Vzz holds 0.96 electrons, and the two across it 1.01 each on average. These counts move charge from anions to cations, so they compare only between sites with like neighbours, and to about 0.03 electron. In our tests an imbalance of under 0.2 electron followed the gradient poorly.", "At Ti1, Ti2, Ti3 and V, a coarser mesh of k-points may change the gradient by up to a quarter, or by 0.04 × 10²¹ V/m² where it is small.", "The remaining notes are on the crystal's structure and ground state.", "The magnetic order is undecided, since the lowest states are too close to rank with confidence."]}, "run_times": {"this_property": ["r²SCAN single point with electric field gradients, 2 runs (22 atoms, spin-polarised): 3.3 min (528 k-points) and 4.5 min (240 k-points) on 16 vCPUs.", "r²SCAN single point (22 atoms, 240 k-points, spin-polarised): 2.7 min on 16 vCPUs (AMD EPYC).", "Together these used 2.8 vCPU-hours."]}}